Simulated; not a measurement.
{"step": "N2H4* → 2 NH2*", "covered_by": "(Cp)*, 3 in the cell, or 1.7 a nm²", "abbreviations": {"Cp": "cyclopentadienyl, C5H5"}, "face": "Mo(110)", "about": "Part of a network of reactions for the thermal atomic layer deposition of Mo on itself. The slab was cut from the crystal at rev-vdW-DF2's lattice (a = 3.149 Å), and is 6.7 Å thick, with its lowest 50% of atoms held. In rev-vdW-DF2's tests of this slab with Cl, CO and an adatom, a finer k-mesh than the energies' moved an energy of adsorption by up to 0.03 eV (1.5%), a wider cell (where the site was the same) by 0.02 eV (0.8%), and more held layers by 0.02 eV (0.9%), where the percentages are of those energies' mean size. ", "method": "Plane-wave PAW DFT in our DFT code. rev-vdW-DF2 made the structures and vibrations, from starts that learned potentials proposed, and r²SCAN+rVV10, optB88-vdW and RPBE are single points on those structures. optB88-vdW is close kin to rev-vdW-DF2, so their agreement shows little. RPBE has no dispersion, so it binds large fragments too weakly, to the slab and to each other. A star marks what is adsorbed. Energies are electronic, with no zero-point energy unless they say so. PET-MAD ran with D3 dispersion. The slab is Mo100, with its lowest 50 atoms held, in a cell of 1.75 nm² by 22.5 Å, with a dipole correction. Its k-mesh is 2×2 shifted for structures and 3×3 for energies, which are extrapolated from a Gaussian smearing of 0.2 eV. Each energy had a search for lower electronic states. rev-vdW-DF2's also tested for a magnet, and the other methods have spin only where it found one. In a bond or a structure the slab's atoms are marked (s) and the layer's (l), and z is from the slab's highest atom under the layer alone. Atoms count as bonded within 1.22 times the sum of their covalent radii plus 0.1 Å, and hollows of different stacking aren't told apart. Wavenumbers are with the slab held still, so by the reduced mass the stretch of a bond to one of its atoms is too low, by up to about half where that atom is much the lighter. The layer is held still too, so the stretch of a heavy atom's bond to one of its light atoms can be several times too low. The layer's copies are spectators, and whatever the equation names is added to them. Every structure has that same count, which stay whole on the slab but are arranged anew, and its energy is taken against the layer alone, as its own search arranged it, which needn't be the lowest way. What is added can squeeze the spectators into the rest of a small cell, which can cost more than on a wide face at this coverage. Only a metal atom that is added, bare or in a complex, may bond to spectators, and not if one of its ligands is their like. Any other bond to one counts as another species, and so as another step. Whether such a layer would form, or last at a process's temperature, isn't tested here. Each reactant and product is at its lowest found, in a cell of its own with the whole layer.", "the_layer_alone_in_rev-vdW-DF2": {"copies_by_their_bonds": {"C to 1 Mo; C to 2 Mo (×4)": 3}}, "search": "The learned potential PET-MAD began 18 scans and 40 guesses with the bonds half made, tried tops in 112 further arrangements of the spectators, and refined the lowest. DFT tried 3 of its lowest paths, and a lower one may exist. Moves between sites, of the spectators too, are taken to be faster than the step.", "known_errors": ["Against 15 barriers of small molecules on Ru, Rh, Ir and NiAl, derived from measurements (three are those of functionals that match molecular beams, one of them RPBE), the mean absolute error was 0.41 eV (46% of the mean size) in rev-vdW-DF2, 0.50 (55%) in r²SCAN+rVV10, 0.35 (39%) in optB88-vdW and 0.16 (18%) in RPBE. On average rev-vdW-DF2 put the 7 from the gas 0.56 eV (77%) too low, the 5 splittings on the surface 0.29 eV (31%) too low and the 3 recombinations 0.28 eV (22%) too high. In rev-vdW-DF2, 29 differences between them of over 0.2 eV (0.87 on average) were 58% off, and 86% had the right sign. So rev-vdW-DF2 missed our pass mark (0.2 eV and 25%, with differences under 50% off and 85% right in sign). RPBE met it. Trends between faces are barely tested. No measured case had a halogen, a precursor or a large ligand, or was on Mo or a silicide.", "That check is of clean faces. Among spectators only two values were checked, water's binding among O on Ru and CO's barrier to burning among O on Rh (with 0.44 of a layer, against the measured 0.5), and the mean absolute error was 0.18 eV (20% of the mean size) in rev-vdW-DF2, 0.33 (37%) in r²SCAN+rVV10, 0.18 (21%) in optB88-vdW and 0.27 (30%) in RPBE. These are too few for a pass.", "A lower arrangement may exist. A fragment that is no step's reactant has seldom had such a start.", "Of 161 random states and tops on covered faces, a search twice as long from another seed found one lower by over 0.1 eV for 29 (18%), by 1.12 eV at most, and only a higher one for 25. It found one for 1 of the 2 that had none.", "In 14 random cases with no spin in the narrower cells, VASP's r²SCAN+rVV10 gave the saddles' heights over their two ends within 0.008 eV of this program's on average (1.0% of their mean size), and 0.04 eV at worst."], "outcome": "The top is a saddle that was converged on DFT's forces, with a negative curvature along its mode. DFT relaxations from its two sides gave the structures before and after it. Those could stop at 0.05 eV/Å, so either may be a shelf and no true minimum.", "top_above_the_reactants_eV": {"covered": {"rev-vdW-DF2": 0.23, "r²SCAN+rVV10": 0.33, "optB88-vdW": 0.19, "RPBE": 0.22, "range": "0.14 eV, 58% of their mean size (0.14 eV without RPBE)"}, "clean": {"rev-vdW-DF2": 0.28, "r²SCAN+rVV10": 0.39, "optB88-vdW": 0.24, "RPBE": 0.27}}, "top_above_the_free_molecule_eV": {"covered": {"rev-vdW-DF2": -1.2, "r²SCAN+rVV10": -1.21, "optB88-vdW": -1.22, "RPBE": -0.27, "range": "0.95 eV, 97% of their mean size (0.02 eV without RPBE)", "signs": "agree"}, "clean": {"rev-vdW-DF2": -1.45, "r²SCAN+rVV10": -1.49, "optB88-vdW": -1.47, "RPBE": -0.64}}, "top_above_the_products_eV": {"covered": {"rev-vdW-DF2": 3.01, "r²SCAN+rVV10": 3.28, "optB88-vdW": 3.02, "RPBE": 2.88, "range": "0.40 eV, 13% of their mean size (0.27 eV without RPBE)"}, "clean": {"rev-vdW-DF2": 2.93, "r²SCAN+rVV10": 3.17, "optB88-vdW": 2.94, "RPBE": 2.84}}, "reaction_energy_eV": {"covered": {"rev-vdW-DF2": -2.78, "r²SCAN+rVV10": -2.95, "optB88-vdW": -2.83, "RPBE": -2.66, "range": "0.29 eV, 10% of their mean size (0.17 eV without RPBE)", "signs": "agree"}, "clean": {"rev-vdW-DF2": -2.65, "r²SCAN+rVV10": -2.78, "optB88-vdW": -2.7, "RPBE": -2.57}}, "rise_of_the_top_from_the_clean_face_eV": {"rev-vdW-DF2": 0.25, "r²SCAN+rVV10": 0.27, "optB88-vdW": 0.25, "RPBE": 0.37, "range": "0.12 eV, 42% of their mean size (0.02 eV without RPBE)", "signs": "agree"}, "rates": {"about": "By transition-state theory, at kT/h over the highest in free energy of the top and the two sides, with no tunnelling, diffusion or count of equivalent paths. Where two fragments meet, a constant is per site, and is to be multiplied by both coverages. The adsorbate's atoms vibrate harmonically on a rigid slab, with imaginary modes and those under 50 cm⁻¹ raised to that, which understates the entropy of what is loosely bound. They leave out the layer's own vibrations and the entropy of its arrangements.", "°C": [200, 300, 400], "forward": {"rev-vdW-DF2_zero_point_change_to_the_top_eV": -0.1, "rev-vdW-DF2_prefactor_over_the_top_at_300_°C_per_s": "1.7e+13", "log10_rate_constant_per_s": {"rev-vdW-DF2": [11.7, 12.0, 12.3], "r²SCAN+rVV10": [10.7, 11.2, 11.6], "optB88-vdW": [12.2, 12.4, 12.6], "RPBE": [11.9, 12.2, 12.4], "range": [1.5, 1.2, 1.0], "range_without_RPBE": [1.5, 1.2, 1.0]}}, "backward": {"rev-vdW-DF2_zero_point_change_to_the_top_eV": 0.0, "rev-vdW-DF2_prefactor_over_the_top_at_300_°C_per_s": "1.8e+13", "log10_rate_constant_per_s": {"rev-vdW-DF2": [-18.9, -13.2, -9.3], "r²SCAN+rVV10": [-21.7, -15.5, -11.2], "optB88-vdW": [-18.9, -13.3, -9.3], "RPBE": [-17.4, -12.0, -8.3], "range": [4.3, 3.5, 2.9], "range_without_RPBE": [2.8, 2.3, 1.9]}}, "from_the_gas": {"about": "Of an ideal gas that is trapped at every collision, and then either leaves or takes this step, on 15 sites a nm². It assumes a free way to where the path begins, which may be a ready hole in the layer, so the real chance may be orders of magnitude lower.", "collisions_per_site_and_s_at_10_Pa": [14000.0, 13000.0, 12000.0], "log10_chance_per_collision_if_the_way_in_is_free": {"rev-vdW-DF2": [0.0, 0.0, 0.0], "r²SCAN+rVV10": [0.0, 0.0, 0.0], "optB88-vdW": [0.0, 0.0, 0.0], "RPBE": [-0.8, -1.2, -1.4], "range": [0.8, 1.2, 1.4], "range_without_RPBE": [0.0, 0.0, 0.0]}}}, "in_rev-vdW-DF2": {"apart": {"N2H4*": "N to 1 Mo (×2)", "NH2*": "N to 2 Mo"}, "along_the_path": {"before": {"eV_against_the_top_on_the_structures_mesh": -0.18, "parting_N1–N4_Å": 1.48, "bonded": "N to 1 Mo (×2)"}, "top": {"eV_against_the_top_on_the_structures_mesh": 0.0, "parting_N1–N4_Å": 1.75, "bonded": "N to 1 Mo (×2)"}, "after": {"eV_against_the_top_on_the_structures_mesh": -2.95, "parting_N1–N4_Å": 4.62, "bonded": "N to 2 Mo (×2)"}}, "at_the_top": {"bonds_to_the_slab_Å": {"N1–Mo(s)": [2.18], "N4–Mo(s)": [2.18]}, "own_bonds_Å": {"N1–H2": 1.03, "N1–H3": 1.03, "N1–N4": 1.75, "N4–H5": 1.03, "N4–H6": 1.03}, "bader_charge_e": -0.24, "bader_charges_e": {"N1": -0.83, "H2": 0.36, "H3": 0.36, "N4": -0.84, "H5": 0.36, "H6": 0.36}, "work_function_eV": {"the_layer_alone": 3.71, "with_it": 3.3}, "wavenumbers_cm-1": "566i 102 106 156 375 382 471 482 854 919 927 956 1421 1447 3268 3273 3388 3391", "to_the_nearest_spectators_Å": ["H3–H(l) 3.10", "H3–H(l) 3.51", "H6–H(l) 4.40"], "structure_Å": "N1 0.00 0.00 2.12; H2 -0.29 -0.80 2.69; H3 -0.20 0.87 2.62; N4 1.75 -0.04 2.12; H5 1.96 -0.94 2.57; H6 2.05 0.73 2.73; Mo(s) -0.53 0.05 0.01; Mo(s) 2.24 0.01 0.00; H(l) -3.15 1.81 2.53; H(l) -0.27 4.38 2.40; H(l) 4.27 4.53 2.53"}}, "notes": ["Some of the clean face's values are from a cell of another width."], "doubts": ["The barrier to getting through the layer from the gas has no estimate here, and may be what limits this step."], "run_times": ["a search for a fragment's layers with the learned potential PET-MAD (190 atoms): 2,971 s on 16 vCPUs (AMD EPYC).", "anneals by molecular dynamics, and relaxations with a learned potential, and not DFT (130 atoms): 124 s on one shared H100.", "relaxations with a learned potential, and not DFT (130 atoms): 2 s on one shared H100.", "rev-vdW-DF2 relaxation of a slab in our DFT code, 4 runs (130 atoms): 155 to 189 s each on 16 vCPUs (AMD EPYC).", "rev-vdW-DF2 single point on a slab in our DFT code, with a search for lower electronic states, 4 runs (130 to 136 atoms): 72 to 773 s each on 16 vCPUs (AMD EPYC, Intel Xeon).", "a search for a fragment's poses with the learned potential PET-MAD (106 atoms): 119 s on 16 vCPUs (AMD EPYC).", "a search for a step's saddles with the learned potential PET-MAD, 2 runs (106 to 136 atoms): 995 to 2,269 s each on 16 vCPUs (Intel Xeon).", "a search for a fragment's poses among spectators with the learned potential PET-MAD (136 atoms): 357 s on 16 vCPUs (Intel Xeon).", "rev-vdW-DF2 search for a saddle and its ends in our DFT code, with the learned potential PET-MAD choosing the steps (136 atoms): 3,575 s on 16 vCPUs (Intel Xeon).", "r²SCAN+rVV10 single point on a slab in our DFT code, with a search for lower electronic states, 2 runs (130 to 136 atoms): 358 to 381 s each on 16 vCPUs (AMD EPYC, Intel Xeon).", "optB88-vdW single point on a slab in our DFT code, with a search for lower electronic states, 2 runs (130 to 136 atoms): 114 to 148 s each on 16 vCPUs (AMD EPYC).", "RPBE single point on a slab in our DFT code, with a search for lower electronic states, 2 runs (130 to 136 atoms): 107 to 187 s each on 16 vCPUs (AMD EPYC, Intel Xeon).", "rev-vdW-DF2 force constants of an adsorbate by finite differences in our DFT code (136 atoms): 2,234 s on 16 vCPUs (Intel Xeon)."]}